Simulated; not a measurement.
{"formula": "FeAs2O", "space_group": "Pmc2_1", "property": "infrared spectrum", "method": {"name": "r²SCAN+rVV10, from the harmonic vibrations at Γ and the Born charges, with those charges from Berry phases, and with the electronic permittivity in PBEsol+U (U = 3.5 eV on Fe)", "program": "dft", "known_error": "In our tests of r²SCAN on 200 measured infrared and Raman lines of 41 crystals, half of the frequencies were within 1.6% and nine in ten within 7%, soft ones worst, but no intensity was compared with a measurement; none of those tests was on a magnet."}, "notes": ["By symmetry, the optical modes are 4A2, seen in Raman spectra alone; and 7A1 + 3B1 + 7B2, seen in both Raman and infrared spectra.", "Only a few kinds of bond are examined in naming a mode's motion, so it may also stretch others.", "The lines are at their harmonic, transverse frequencies. Stability away from Γ wasn't calculated. Intensities are areas, averaged over directions and for a mole of the formula as it's written. A relative one has the largest as 100, and is null where symmetry forbids the line. Brackets give the direction of the field that is absorbed. Only the main shares of the kinetic energy are given.", "The remaining notes are on the crystal's structure and ground state.", "Without a U, the gap in r²SCAN+rVV10 of a compound with moments on an open d shell can be several times too narrow.", "r²SCAN+rVV10 can choose the wrong magnetic order, or give one to a crystal that really has none."], "caution": "Some of these results are doubtful; see the notes after them.", "structure": {"cell": {"a": 3.502, "b": 7.397, "c": 5.887}, "sites": [["Fe", "2a", 0, 0.1706, 0], ["As", "2a", 0, 0.1649, 0.4225], ["As", "2b", 0.5, 0.3431, 0.6026], ["O", "2b", 0.5, 0.2324, 0.8877]], "relaxed_in": "r²SCAN+rVV10", "starting_structure": "a calculated one from the Open Quantum Materials Database"}, "values": {"infrared_active_lines": 17, "strongest_line_cm-1": 504, "its_intensity_km_per_mol": 901, "total_intensity_km_per_mol": 1822, "highest_polar_longitudinal_frequency_cm-1": 562, "lines": [{"frequency_cm-1": 47, "symmetry": "B2 (∥ b)", "relative_intensity": 0, "raman_active": true, "kinetic_energy": "As 70%, Fe 23%"}, {"frequency_cm-1": 48, "symmetry": "A2", "relative_intensity": null, "raman_active": true, "kinetic_energy": "As 74%, Fe 20%"}, {"frequency_cm-1": 50, "symmetry": "A1 (∥ c)", "relative_intensity": 0, "raman_active": true, "kinetic_energy": "As 60%, Fe 36%"}, {"frequency_cm-1": 88, "symmetry": "A2", "relative_intensity": null, "raman_active": true, "kinetic_energy": "Fe 61%, As 26%"}, {"frequency_cm-1": 110, "symmetry": "B1 (∥ a)", "relative_intensity": 0, "raman_active": true, "kinetic_energy": "Fe 57%, As 32%"}, {"frequency_cm-1": 130, "symmetry": "A1 (∥ c)", "relative_intensity": 0, "raman_active": true, "kinetic_energy": "As 67%, Fe 19%"}, {"frequency_cm-1": 154, "symmetry": "B2 (∥ b)", "relative_intensity": 0, "raman_active": true, "kinetic_energy": "As 63%, O 34%"}, {"frequency_cm-1": 169, "symmetry": "B2 (∥ b)", "relative_intensity": 1, "raman_active": true, "kinetic_energy": "Fe 75%, As 24%"}, {"frequency_cm-1": 209, "symmetry": "A1 (∥ c)", "relative_intensity": 3, "raman_active": true, "kinetic_energy": "Fe 47%, As 33%, O 20%"}, {"frequency_cm-1": 216, "symmetry": "A1 (∥ c)", "relative_intensity": 2, "raman_active": true, "kinetic_energy": "Fe 43%, As 42%, O 15%"}, {"frequency_cm-1": 229, "symmetry": "B2 (∥ b)", "relative_intensity": 0, "raman_active": true, "kinetic_energy": "Fe 55%, As 30%, O 15%"}, {"frequency_cm-1": 242, "symmetry": "A2", "relative_intensity": null, "raman_active": true, "kinetic_energy": "As 100%"}, {"frequency_cm-1": 243, "symmetry": "B1 (∥ a)", "relative_intensity": 1, "raman_active": true, "kinetic_energy": "As 100%"}, {"frequency_cm-1": 250, "symmetry": "A1 (∥ c)", "relative_intensity": 1, "raman_active": true, "kinetic_energy": "As 40%, O 32%, Fe 28%"}, {"frequency_cm-1": 260, "symmetry": "B2 (∥ b)", "relative_intensity": 5, "raman_active": true, "kinetic_energy": "O 41%, As 41%, Fe 19%"}, {"frequency_cm-1": 278, "symmetry": "B2 (∥ b)", "relative_intensity": 4, "raman_active": true, "kinetic_energy": "As 92%"}, {"frequency_cm-1": 286, "symmetry": "A1 (∥ c)", "relative_intensity": 1, "raman_active": true, "kinetic_energy": "As 80%, O 19%"}, {"frequency_cm-1": 504, "symmetry": "A1 (∥ c)", "relative_intensity": 100, "raman_active": true, "kinetic_energy": "O 89%", "motion": "stretches As–O"}, {"frequency_cm-1": 511, "symmetry": "A2", "relative_intensity": null, "raman_active": true, "kinetic_energy": "O 81%, Fe 19%", "motion": "stretches Fe–O"}, {"frequency_cm-1": 511, "symmetry": "B1 (∥ a)", "relative_intensity": 79, "raman_active": true, "kinetic_energy": "O 82%, Fe 18%", "motion": "stretches Fe–O"}, {"frequency_cm-1": 523, "symmetry": "B2 (∥ b)", "relative_intensity": 3, "raman_active": true, "kinetic_energy": "O 87%", "motion": "stretches As–O"}]}, "ground_state": {"method": "r²SCAN+rVV10", "program": "dft", "energy_above_hull_meV_per_atom": 327, "magnetic_order": "antiferromagnetic"}, "notes_on_the_results": {"notes": ["HSE06 gave no electronic permittivity. The response to a field didn't converge with the k-points of our usual mesh, and no finer one was run. So PBEsol stood in for HSE06, with a U of 3.5 eV on Fe. In our tests PBEsol+U's value was 8 to 34% above HSE06's in seven magnets, and 81% in one with a narrow gap, so it doesn't compare well with another crystal's in HSE06.", "The Born charges, as means over directions and each element's atoms, are 1.95 for Fe, 0.30 for As and −2.55 for O. A line's dipole needn't follow from the mean Born charges, since their principal values run from 1.13 to 2.97 for Fe, from −0.92 to 2.54 for As and from −3.64 to −1.00 for O.", "In this method a strain lowers the structure's energy, so it is mechanically unstable, and these values are for it undistorted."]}, "run_times": {"this_property": ["r²SCAN+rVV10 finite-difference Γ-point phonons with their ground state (16 atoms, 120 k-points, spin-polarised): 11 min on 16 vCPUs (Intel Xeon).", "r²SCAN+rVV10 single point with Berry-phase polarisation, 17 runs (16 atoms, 252 k-points, spin-polarised): 21 s to 3.4 min each on 16 vCPUs, summing to 35 min.", "HSE06 single point (16 atoms, 36 k-points, spin-polarised): 90 s on 16 vCPUs (Intel Xeon).", "HSE06 DFPT permittivity and Born charges with their ground state (16 atoms, 36 k-points, spin-polarised): 78 min on 32 vCPUs (Intel Xeon).", "PBEsol+U single point, 5 runs (16 atoms, spin-polarised): from 5 s (16 k-points, light settings) to 62 s (120 k-points) on 4 vCPUs, summing to 1.9 min.", "PBEsol+U search for the lowest filling of the orbitals, 2 runs (16 atoms, 12 k-points, spin-polarised, light settings): 24 to 39 s each on 4 vCPUs.", "PBEsol+U single point with band energies, 3 runs (16 atoms, 120 k-points, spin-polarised): from 14 s (bands at 23 k-points) to 35 s (bands at 96 k-points) on 16 vCPUs (Intel Xeon), summing to 70 s.", "PBEsol+U DFPT permittivity and Born charges with their ground state (16 atoms, 90 k-points, further k-points of its own for the field's response, spin-polarised): 4.2 min on 16 vCPUs (Intel Xeon).", "Together these used 56 vCPU-hours."]}}